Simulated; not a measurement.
{"formula": "Sc4Mg5", "space_group": "I4/mmm", "property": "plasma frequency and Fermi velocity", "method": {"name": "r²SCAN", "program": "The DFT code and BoltzTraP2 26.3.1", "known_error": "In our tests on 28 metals, its plasma frequencies missed the measured ones by 13% in the median and were mostly too high, most of all in the magnets Fe and FeSn, at 1.7 and 2.6 times the measured."}, "notes": ["BoltzTraP2 interpolated the bands from 357 irreducible k-points. The sums over the Fermi surface are at 300 K, without spin–orbit coupling. The plasma frequency is Drude's, unscreened. All electrons are taken to have one mean free path λ, which isn't calculated. Correlations that make electrons heavier are left out.", "These are the figures of the magnetic order that is given, and can change much with that order."], "caution": "The crystal's structure or ground state is in some doubt; see the notes after the results.", "structure": {"cell": {"a": 9.491, "c": 4.707}, "sites": [["Sc", "8i", 0.3328, 0, 0], ["Mg", "2a", 0, 0, 0], ["Mg", "8h", 0.3352, 0.3352, 0]], "relaxed_in": "r²SCAN", "starting_structure": "a calculated one from the Alexandria database"}, "values": {"plasma_frequency_eV": 2.11, "rms_fermi_velocity_1e5_m_per_s": 2.55, "resistivity_times_mean_free_path_1e-16_ohm_m2": 31.9, "lowest_plasma_frequency_eV": 1.87, "highest_plasma_frequency_eV": 2.53, "resistivity_times_mean_free_path_along_best_axis_1e-16_ohm_m2": 23.8, "resistivity_times_mean_free_path_along_worst_axis_1e-16_ohm_m2": 38.4}, "ground_state": {"method": "r²SCAN", "program": "dft", "energy_above_hull_meV_per_atom": 12, "magnetic_order": "antiferromagnetic"}, "notes_on_the_results": {"notes": ["The plasma frequency is 1.87 eV in the ab plane and 2.53 along c, with a root mean square of 2.11. On their own k-mesh, these sums have 0.62 states per eV and atom at the Fermi level.", "The resistivity times λ is 38.4 × 10⁻¹⁶ Ω m² in the ab plane and 23.8 along c, with a harmonic mean of 31.9.", "The remaining notes are on the crystal's structure and ground state.", "DFT often gives a metal weak moments that the real one lacks, so this one's may not be real."]}, "run_times": {"this_property": ["r²SCAN single point with band energies, 7 runs (18 atoms, 324 k-points, spin-polarised): from 27 s (bands at 30 k-points) to 1.9 min (bands at 320 k-points) on 16 vCPUs (AMD EPYC), summing to 7.1 min.", "BoltzTraP2, band interpolation and Boltzmann transport, 4 runs (18 atoms): from 3 s (24 bands, 30 irreducible k-points) to 5 s (26 bands, 357 irreducible k-points) on 4 vCPUs (AMD EPYC), summing to 15 s.", "Together these used 1.9 vCPU-hours."]}}